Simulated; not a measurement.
{"material": "amorphous SiO₂/largely crystalline HfO₂ with an oxide layer of Rb, at 10.9×10¹⁴ cations/cm²", "family": "thinner and thicker dipole layers between amorphous silica and largely crystalline hafnia", "design": {"dopant": "Rb", "codopant": null, "share": 50, "cations": 12}, "added_cations_1e14_per_cm2": {"Rb": 10.88}, "method": "Learned potentials made this structure. NEP89 quenched the two films, and PET-MAD relaxed them, and then, with every mass set to 25 u, melted the middle of the stack at 5000 K, held it at 3200 K for 4.5 ps, cooled it to 1400 K in 9 ps and then to 100 K, and relaxed it. r²SCAN at 500 eV (PAW, Γ point, dipole correction) then relaxed it for up to 12 steps, towards 0.12 eV/Å. Atoms tagged 0 stayed where the potentials put them, and those tagged 2 moved as one body. The undoped stacks' and crystalline oxides' values were calculated beforehand in the DFT code, with the same PAW files. A threshold shift is the vacuum step of a blank, which is the same stack with a layer of HfO₂, less this stack's. The blank's layer has as many cations as this one. What HSE06 adds to the blank is taken from a blank with eight. No cell was tested for whether bonds still join the silica to the hafnia.", "check_against_measurements": "At this dose the method failed its check. With La, Al and Y, mean shifts from the blank were 0.37 V off, where predicting no shift gives 0.29, though the three came out in the measured order. From the stack with no layer, which wasn't the check's zero, they were 0.20 V off. The measured values were interpolated or scaled from other doses, and the other elements and quantities are unchecked at this one. No measured shift was compared for Rb.", "limits": "There is no silicon channel, gate metal or fixed charge, and the layer was put at the interface by hand. The potentials have no explicit long-range electrostatics. PET-MAD's energies favour large dipoles more than r²SCAN's do, so it probably exaggerates differences between layers. The slab's free faces can set its gap. The melt's height is fixed by an assumed volume for each oxide, which the added thickness mostly repeats.", "note": "This is one small glass. Its step scatters from glass to glass by 0.6 to 1.2 V, depending on the layer, so only the mean of many is a prediction. A state's shares are as the DFT code divides it among the atoms, and another division would give other shares.", "zero_of_the_shifts": "The blank only adds HfO₂ to HfO₂, which should shift nothing, yet its vacuum step lies 0.41 ± 0.05 V from that of the stack with no layer, for an unknown cause. So the zero of these shifts is unsure by about that much, and those from the blank were mostly more negative than the measured ones.", "threshold_shift_of_all_cells_V": {"mean": -2.973, "standard_error": 0.124, "cells": 98, "mean_from_the_stack_with_no_layer": -2.576}, "r2SCAN": {"vacuum_step_hafnia_less_silica_eV": 1.055, "slab_gap_eV": 2.223, "highest_filled_state_shares": {"O": 0.94, "Si": 0.0, "Hf": 0.02, "Rb": 0.04}, "lowest_empty_state_shares": {"O": 0.59, "Si": 0.2, "Hf": 0.0, "Rb": 0.21}, "threshold_shift_V": -2.139, "largest_force_left_eV_per_angstrom": 1.233, "dopants": {"Rb": {"effective_coordination_number": 4.98, "oxygen_bond_angstrom": 2.86, "share_of_its_oxygens_on_Si": 0.55, "share_of_its_oxygens_on_Hf": 0.45}}, "Si_O_Si_bridges": 47, "oxygens_on_one_Si": 3, "O_O_bonds": 0}, "structure_from_the_learned_potentials": {"cell_angstrom": [10.5, 10.5, 31.0], "elements": "O O O Si O O Si O O Si Si Si O O Si Si O Si O Si O Si Si Si O O Si O Si O O O Si Si O O Si O O Si O O Si O O O O O O O O O O Si O Si Si O O Si O O O O O O O O Si O O O O O O O Hf Hf Hf Hf Hf Hf O Hf O Hf O O O O Hf O Hf O O O Hf O O Hf O O O O O O Hf Hf O O O O Hf Hf O O O O O O O O O O Hf O O O O O Hf Hf Hf Hf O Hf O Hf O O O O O Hf O O Rb O O Rb Rb Rb Rb Rb O Rb Rb Rb Rb O Rb Rb", "tags": "100100001000001110111101111100100010100001000010111100110001100001110101211222212111111212221122221122111111212121212111212221212211222212121221111111111111111111", "positions_angstrom": [[1.383, 10.239, 13.011], [1.394, 6.51, 7.542], [8.62, 4.161, 5.284], [0.362, 6.706, 11.255], [8.257, 10.079, 8.824], [5.277, 7.773, 5.756], [3.845, 8.242, 6.324], [9.301, 0.424, 6.723], [5.135, 8.48, 10.116], [4.896, 7.31, 9.035], [1.675, 0.043, 8.91], [8.517, 4.153, 8.412], [9.757, 8.275, 7.456], [2.667, 0.768, 7.873], [8.452, 10.064, 10.495], [6.968, 2.383, 11.182], [5.714, 2.49, 12.2], [6.628, 7.547, 6.61], [4.152, 6.074, 9.81], [3.424, 0.987, 11.197], [4.081, 1.933, 10.001], [7.428, 7.719, 12.404], [4.367, 3.67, 6.327], [4.722, 8.691, 11.656], [9.999, 10.165, 10.968], [9.82, 5.509, 11.715], [8.296, 5.109, 11.286], [0.288, 7.954, 12.238], [2.022, 5.938, 6.159], [6.277, 7.185, 8.177], [7.621, 0.897, 11.101], [3.202, 4.806, 6.193], [3.911, 0.792, 6.862], [8.727, 9.536, 7.374], [6.478, 2.751, 9.665], [3.847, 7.892, 7.928], [10.479, 9.639, 12.567], [3.892, 2.138, 5.904], [4.679, 3.568, 7.916], [0.535, 7.675, 8.262], [0.061, 2.708, 6.453], [8.025, 3.536, 11.721], [7.195, 4.681, 5.955], [7.486, 8.92, 6.542], [1.434, 8.998, 8.506], [0.747, 5.16, 5.442], [8.07, 7.434, 13.78], [3.81, 9.864, 6.082], [0.083, 7.069, 9.694], [7.902, 8.672, 11.134], [5.913, 8.385, 12.68], [3.148, 2.151, 12.312], [7.202, 4.192, 7.493], [10.064, 4.243, 6.104], [7.182, 6.195, 11.688], [3.442, 6.009, 11.304], [5.148, 2.332, 8.845], [7.341, 6.294, 5.894], [0.371, 0.977, 8.709], [4.342, 3.237, 12.824], [2.184, 0.306, 10.412], [2.702, 7.331, 5.57], [9.688, 4.899, 7.555], [8.979, 2.593, 8.529], [5.714, 4.137, 5.477], [1.815, 5.881, 11.233], [4.024, 4.676, 11.996], [8.308, 5.038, 9.688], [9.943, 1.676, 7.577], [3.67, 7.463, 12.024], [5.21, 1.019, 7.858], [4.296, 10.252, 11.812], [10.015, 0.901, 25.716], [10.121, 6.567, 18.573], [8.65, 4.494, 19.925], [1.265, 3.294, 23.7], [3.018, 4.712, 24.181], [1.265, 2.049, 25.287], [8.271, 7.294, 25.291], [1.124, 8.533, 21.567], [6.517, 4.713, 24.18], [8.394, 3.275, 21.445], [6.322, 0.341, 17.965], [8.186, 8.496, 21.633], [4.341, 4.056, 19.651], [6.551, 0.288, 19.927], [6.682, 7.296, 21.509], [8.277, 8.543, 23.708], [8.311, 9.533, 19.875], [1.267, 5.822, 23.9], [10.018, 9.958, 24.194], [1.269, 8.544, 23.707], [1.386, 3.187, 21.668], [5.155, 9.291, 19.747], [10.021, 8.59, 25.67], [3.017, 8.592, 25.664], [8.266, 2.047, 25.286], [3.015, 3.344, 25.656], [2.489, 6.122, 18.023], [10.207, 5.747, 20.328], [10.016, 3.343, 25.661], [4.766, 0.574, 23.897], [4.481, 10.31, 15.87], [10.362, 1.979, 21.262], [6.554, 9.858, 22.033], [2.987, 9.297, 21.965], [4.9, 8.364, 21.495], [1.361, 7.84, 18.217], [4.768, 5.826, 23.892], [0.526, 8.361, 16.578], [6.514, 3.343, 25.651], [1.215, 4.306, 19.969], [3.015, 9.96, 24.19], [2.978, 5.507, 19.83], [3.022, 6.149, 25.709], [6.55, 4.016, 21.958], [8.269, 0.57, 23.901], [10.053, 4.458, 22.121], [10.019, 9.808, 22.067], [3.0, 4.615, 22.032], [3.016, 0.904, 25.712], [8.076, 1.636, 20.318], [1.264, 0.572, 23.903], [4.764, 3.3, 23.697], [6.516, 9.961, 24.189], [5.325, 1.66, 20.528], [6.518, 6.15, 25.708], [1.538, 6.902, 20.494], [8.272, 3.294, 23.699], [8.269, 5.823, 23.897], [9.856, 0.457, 20.02], [4.64, 3.219, 21.466], [4.765, 2.05, 25.282], [4.77, 7.296, 25.287], [10.017, 6.148, 25.713], [10.018, 4.709, 24.185], [0.794, 9.377, 19.76], [1.268, 7.295, 25.292], [4.216, 6.818, 20.581], [6.519, 8.592, 25.661], [2.938, 2.044, 21.64], [4.768, 8.548, 23.705], [6.514, 0.903, 25.71], [4.987, 9.278, 17.43], [9.779, 7.257, 21.582], [10.366, 1.112, 18.306], [8.796, 6.823, 16.235], [4.456, 3.497, 14.35], [3.038, 8.893, 17.85], [4.958, 2.552, 17.057], [2.28, 8.051, 14.586], [10.427, 3.694, 17.647], [6.458, 6.013, 19.145], [0.139, 2.185, 12.537], [6.052, 7.781, 16.864], [2.922, 0.608, 19.477], [1.783, 0.345, 16.023], [8.788, 10.023, 16.668], [5.451, 6.275, 14.773], [9.273, 10.096, 13.491], [1.864, 3.87, 9.092], [6.486, 0.221, 14.132]]}, "structure_after_r2SCAN": {"cell_angstrom": [10.5, 10.5, 31.0], "elements": "O O O Si O O Si O O Si Si Si O O Si Si O Si O Si O Si Si Si O O Si O Si O O O Si Si O O Si O O Si O O Si O O O O O O O O O O Si O Si Si O O Si O O O O O O O O Si O O O O O O O Hf Hf Hf Hf Hf Hf O Hf O Hf O O O O Hf O Hf O O O Hf O O Hf O O O O O O Hf Hf O O O O Hf Hf O O O O O O O O O O Hf O O O O O Hf Hf Hf Hf O Hf O Hf O O O O O Hf O O Rb O O Rb Rb Rb Rb Rb O Rb Rb Rb Rb O Rb Rb", "tags": "100100001000001110111101111100100010100001000010111100110001100001110101211222212111111212221122221122111111212121212111212221212211222212121221111111111111111111", "positions_angstrom": [[1.9, 10.578, 12.598], [1.394, 6.51, 7.542], [8.62, 4.161, 5.284], [0.502, 6.804, 11.249], [8.257, 10.079, 8.824], [5.277, 7.773, 5.756], [3.845, 8.242, 6.324], [9.301, 0.424, 6.723], [5.201, 8.473, 10.098], [4.896, 7.31, 9.035], [1.675, 0.043, 8.91], [8.517, 4.153, 8.412], [9.757, 8.275, 7.456], [2.667, 0.768, 7.873], [8.565, 10.133, 10.497], [7.04, 2.443, 11.182], [5.85, 2.623, 12.247], [6.628, 7.547, 6.61], [4.177, 6.088, 9.795], [3.326, 0.876, 11.407], [4.126, 1.887, 10.068], [7.561, 7.738, 12.359], [4.367, 3.67, 6.327], [4.842, 8.694, 11.653], [10.147, 10.247, 10.921], [9.903, 5.675, 11.762], [8.421, 5.162, 11.279], [0.692, 8.145, 12.112], [2.022, 5.938, 6.159], [6.277, 7.185, 8.177], [7.751, 0.966, 11.095], [3.202, 4.806, 6.193], [3.911, 0.792, 6.862], [8.727, 9.536, 7.374], [6.511, 2.763, 9.649], [3.847, 7.892, 7.928], [10.974, 9.824, 12.383], [3.892, 2.138, 5.904], [4.679, 3.568, 7.916], [0.535, 7.675, 8.262], [0.061, 2.708, 6.453], [8.156, 3.59, 11.676], [7.195, 4.681, 5.955], [7.486, 8.92, 6.542], [1.434, 8.998, 8.506], [0.747, 5.16, 5.442], [8.331, 7.548, 13.67], [3.81, 9.864, 6.082], [0.094, 7.094, 9.697], [8.018, 8.742, 11.114], [6.057, 8.374, 12.658], [3.273, 2.216, 12.39], [7.202, 4.192, 7.493], [10.064, 4.243, 6.104], [7.289, 6.242, 11.646], [3.52, 6.043, 11.32], [5.148, 2.332, 8.845], [7.341, 6.294, 5.894], [0.371, 0.977, 8.709], [4.452, 3.336, 12.849], [2.352, 0.2, 10.286], [2.702, 7.331, 5.57], [9.688, 4.899, 7.555], [8.979, 2.593, 8.529], [5.714, 4.137, 5.477], [1.893, 5.927, 11.207], [4.092, 4.676, 11.899], [8.408, 5.072, 9.676], [9.943, 1.676, 7.577], [3.784, 7.484, 12.037], [5.21, 1.019, 7.858], [4.46, 10.244, 11.847], [11.302, 1.916, 25.476], [11.303, 7.534, 18.256], [9.94, 5.427, 19.649], [2.553, 4.31, 23.46], [4.305, 5.727, 23.941], [2.552, 3.064, 25.048], [9.558, 8.309, 25.051], [2.382, 9.507, 21.327], [7.805, 5.728, 23.94], [9.642, 4.312, 21.253], [7.662, 1.266, 17.842], [9.464, 9.463, 21.422], [5.642, 5.097, 19.349], [7.829, 1.31, 19.812], [7.95, 8.281, 21.271], [9.564, 9.558, 23.468], [9.554, 10.489, 19.67], [2.554, 6.837, 23.66], [11.305, 10.973, 23.954], [2.556, 9.559, 23.467], [2.692, 4.22, 21.44], [6.363, 10.36, 19.594], [11.308, 9.605, 25.43], [4.304, 9.607, 25.424], [9.554, 3.062, 25.046], [4.302, 4.36, 25.416], [3.774, 7.096, 17.708], [11.475, 6.721, 20.047], [11.303, 4.358, 25.421], [6.053, 1.589, 23.657], [5.606, 11.418, 15.939], [11.865, 2.921, 20.823], [7.827, 10.844, 21.795], [4.243, 10.272, 21.702], [6.173, 9.341, 21.303], [2.58, 8.784, 17.976], [6.056, 6.841, 23.652], [1.856, 9.33, 16.264], [7.802, 4.358, 25.412], [2.501, 5.32, 19.692], [4.302, 10.975, 23.95], [4.269, 6.519, 19.576], [4.309, 7.164, 25.469], [7.843, 5.083, 21.712], [9.556, 1.585, 23.661], [11.341, 5.44, 21.844], [11.303, 10.791, 21.811], [4.292, 5.683, 21.732], [4.304, 1.919, 25.472], [9.388, 2.562, 20.326], [2.552, 1.587, 23.663], [6.051, 4.315, 23.457], [7.803, 10.976, 23.949], [6.621, 2.757, 20.24], [7.806, 7.165, 25.468], [2.784, 7.907, 20.168], [9.56, 4.31, 23.459], [9.556, 6.838, 23.657], [11.112, 1.411, 19.777], [5.938, 4.291, 21.227], [6.052, 3.065, 25.042], [6.057, 8.311, 25.047], [11.304, 7.163, 25.473], [11.305, 5.725, 23.945], [2.033, 10.347, 19.498], [2.556, 8.31, 25.052], [5.495, 7.854, 20.28], [7.807, 9.607, 25.421], [4.288, 3.119, 21.487], [6.055, 9.563, 23.465], [7.801, 1.918, 25.47], [6.183, 10.298, 17.43], [11.057, 8.219, 21.312], [11.362, 2.021, 17.97], [10.466, 7.626, 15.413], [4.434, 3.745, 14.35], [4.23, 9.857, 17.74], [6.235, 3.335, 16.95], [3.947, 9.418, 14.748], [11.598, 4.604, 17.525], [7.818, 7.033, 18.909], [0.634, 2.301, 13.634], [7.082, 8.82, 16.578], [4.205, 1.585, 19.468], [2.998, 1.494, 16.305], [9.861, 10.451, 16.839], [5.863, 6.694, 15.658], [10.039, 10.229, 13.555], [1.94, 3.671, 9.406], [7.425, -0.091, 14.239]]}, "run_times": ["melt and quench of 2 cells with the learned potential PET-MAD, 64 runs (162 atoms): 3,650 to 7,437 s each on 4 vCPUs (AMD EPYC).", "r²SCAN relaxation, 106 runs (162 atoms): 187 to 972 s each on 16 vCPUs (AMD EPYC, Intel Xeon).", "HSE06 single point, 4 runs (162 atoms): 448 to 1,031 s each on 16 vCPUs (AMD EPYC, Intel Xeon).", "r²SCAN relaxation (162 atoms): 435 s on 16 vCPUs (AMD EPYC)."]}